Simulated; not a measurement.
{"formula": "Pr10C4Br15", "space_group": "P-1", "property": "relaxed structure and formation energy", "method": {"name": "r²SCAN+rVV10", "program": "our DFT code", "known_error": "On compounds with a large volume per atom in our tests, it missed measured formation enthalpies by 0.06 eV per atom and volumes by 1.7% on average. Its competing phases and elements may have used any of our builds. Put on one zero, their energies agreed within 0.13 meV per atom in nine of ten, but about one magnetic run in fifty ended in another state."}, "notes": ["The hull is built from a list of measured and predicted phases of these elements, in the same method. Most of those were relaxed by a learned potential and then loosely by DFT, which in a few left the potential's cell as it was.", "The states at the Fermi level are averaged over about 0.1 eV.", "A label such as Pr1 counts that element's sites, in the structure's order.", "The formation energy is relative to double hcp Pr, graphite and solid Br₂.", "Our list of phases has no other structure of this formula, so none was compared.", "Pr is calculated as trivalent, with its 4f electrons held in the core, so their moment and levels are left out. Its PAW file is pslibrary's, regenerated with an added f projector that was set by agreement with VASP.", "Holding 4f in the core leaves false steps in formation energy from one lanthanide to the next. The energy above the hull mostly cancels these steps. A frozen 4f shell overstates the lanthanides' contraction."], "structure": {"cell": {"a": 9.145, "b": 10.116, "c": 11.035, "alpha": 70.28, "beta": 66.16, "gamma": 70.89}, "sites": [["Pr", "2i", 0.1637, 0.7457, 0.1695], ["Pr", "2i", 0.2502, 0.9614, 0.3581], ["Pr", "2i", 0.3279, 0.0713, 0.9533], ["Pr", "2i", 0.4193, 0.3232, 0.1151], ["Pr", "2i", 0.4739, 0.3989, 0.7326], ["C", "2i", 0.3788, 0.8592, 0.1715], ["C", "2i", 0.4558, 0.7952, 0.0608], ["Br", "1a", 0, 0, 0], ["Br", "2i", 0.0525, 0.1332, 0.5857], ["Br", "2i", 0.1071, 0.2324, 0.1842], ["Br", "2i", 0.1635, 0.3373, 0.7757], ["Br", "2i", 0.236, 0.4701, 0.3635], ["Br", "2i", 0.2614, 0.5942, 0.9367], ["Br", "2i", 0.3649, 0.6875, 0.5366], ["Br", "2i", 0.4455, 0.9435, 0.6996]], "relaxed_in": "r²SCAN+rVV10", "before_relaxation": {"source": "a calculated one from the Materials Project", "space_group": "P-1", "cell": {"a": 9.219, "b": 10.215, "c": 11.138, "alpha": 70.31, "beta": 66.26, "gamma": 70.8}, "sites": [["Pr", "2i", 0.1655, 0.7481, 0.1691], ["Pr", "2i", 0.2527, 0.96, 0.3565], ["Pr", "2i", 0.3293, 0.0703, 0.954], ["Pr", "2i", 0.4208, 0.3212, 0.1129], ["Pr", "2i", 0.4716, 0.3972, 0.7347], ["C", "2i", 0.3797, 0.859, 0.1717], ["C", "2i", 0.4559, 0.7955, 0.0616], ["Br", "1a", 0, 0, 0], ["Br", "2i", 0.0485, 0.1323, 0.5857], ["Br", "2i", 0.1118, 0.2294, 0.1835], ["Br", "2i", 0.1629, 0.3341, 0.779], ["Br", "2i", 0.2421, 0.4721, 0.3566], ["Br", "2i", 0.265, 0.5931, 0.9381], ["Br", "2i", 0.367, 0.686, 0.5333], ["Br", "2i", 0.4468, 0.9433, 0.702]]}}, "values": {"formation_energy_eV_per_atom": -1.734, "energy_above_hull_meV_per_atom": 0, "band_gap_eV": 0.0, "states_at_fermi_level_per_eV_per_atom": 0.12, "unenhanced_sommerfeld_coefficient_mJ_per_K2_per_mol_of_atoms": 0.27, "density_g_per_cm3": 5.15, "volume_Å3_per_atom": 29.56, "magnetic_order_without_4f_moments": "none", "dimensions_of_bonding": 3, "is_polar": false, "nearest_neighbours_Å": {"C–C": 1.39, "Pr–C": 2.32, "Pr–Br": 2.92}, "neighbours": {"Pr1": "2 C at 2.59 Å (31° apart), 5 Br at 2.95 to 3.14 Å and 1 Pr at 3.60 Å", "Pr2 and Pr4": "1 C at 2.32 Å and 5 Br at 2.96 to 3.15 Å [PrCBr₅ octahedron, angles 83 to 100°]", "Pr3": "4 C at 2.67 to 2.72 Å, 4 Br (1 at 3.09, 1 at 3.11 and 2 at 3.12 Å) and 3 Pr (1 at 3.42, 1 at 3.68 and 1 at 3.72 Å)", "Pr5": "2 C at 2.60 and 2.61 Å (31° apart), 5 Br at 2.92 to 3.13 Å and 2 Pr at 3.60 and 3.68 Å", "C1 and C2": "1 C at 1.39 Å and 5 Pr at 2.32 to 2.72 Å", "Br1": "4 Pr (2 at 2.97 and 2 at 3.11 Å)", "Br2, Br3, Br4, Br5, Br7 and Br8": "3 Pr at 2.92 to 3.15 Å", "Br6": "4 Pr (1 at 3.08, 1 at 3.09 and 2 at 3.11 Å)"}, "lowest_mixture_of_other_formulas": [{"formula": "Pr7C3Br10", "space_group": "P-1", "share_of_atoms": 0.69, "formation_energy_eV_per_atom": -1.696, "structure_is_from": "the Materials Project"}, {"formula": "Pr3CBr5", "space_group": "P-1", "share_of_atoms": 0.31, "formation_energy_eV_per_atom": -1.812, "structure_is_from": "the Materials Project"}], "energy_above_that_mixture_meV_per_atom": -2}, "notes_on_the_results": {"notes": ["DFT reaches this structure both by itself and after a learned potential has taken the relaxation's first steps. No distortion of lower symmetry was looked for, except any that an order of spins or orbitals brings, so the crystal may be unstable against one.", "Through its 1 to 4 C and 4 to 5 Br, each Pr shares faces with 0 to 3 Pr, edges with 5 to 8 Pr, and corners with 0 to 4 Pr.", "No lower state came from starting with parallel spins. The relaxation ended with a net 0.50 μB in its cell of 29 atoms, which counts as only a trace, so the final run had no spin."]}, "run_times": {"relaxation_and_ground_state": ["The learned potential PET-OMat, first guess at the structure, which DFT may not use (29 atoms): 9 s on 4 vCPUs (Intel Xeon).", "Our DFT code, r²SCAN+rVV10 single point, 6 runs (29 atoms): from 12 s (24 k-points, light settings) to 45 s (24 k-points, spin-polarised, light settings) on 16 vCPUs (AMD EPYC), summing to 2.5 min.", "Our DFT code, r²SCAN+rVV10 relaxation, 2 runs (29 atoms): 27 s (3×3×3 k-mesh, 5 steps) and 2.1 min (48 k-points, spin-polarised, 6 steps) on 16 vCPUs (AMD EPYC).", "Our DFT code, r²SCAN+rVV10 single point with band energies (29 atoms, 72 k-points, bands at 160 k-points): 62 s on 16 vCPUs (AMD EPYC).", "Together these used 99 vCPU-minutes."]}}